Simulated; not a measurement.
{"formula": "Mo2Cr", "space_group": "Cmcm", "property": "magnetic moments under pressure", "method": {"name": "r²SCAN, from cells of slightly less and more volume with the shape and atoms relaxed, at 0 K", "program": "dft", "known_error": "In our tests of r²SCAN on three strongly magnetic metals, the net moment's fall with pressure was within 12% of the measured one in two of them, but three times too small in YFe₂, and in 29 crystals whose d ln m/d ln V was 1 or more, another meta-GGA found no magnetic order in half, and typically differed by a factor of two in the rest."}, "notes": ["r²SCAN can give V, Cr or Mn moments that are too large, or that the real metal lacks, and may then make it far too soft. In one test, on ten metals in which a third or more of the atoms were of those elements and had at least 1 μB, three bulk moduli were 24 to 43% below the measured ones, and the rest within 18%.", "The remaining notes are on the crystal's structure and ground state.", "r²SCAN puts the magnetic metals Cr, Fe and Co too low in energy beside many of their compounds, so one that has been made can seem unstable, most of all where that element is among its competing phases.", "r²SCAN can give a metal moments that are too large, or that the real one lacks, and can choose the wrong order."], "structure": {"cell": {"a": 3.079, "b": 12.996, "c": 4.344}, "sites": [["Mo", "4c", 0, 0.081, 0.25], ["Mo", "4c", 0, 0.7492, 0.25], ["Cr", "4c", 0, 0.4191, 0.25]], "relaxed_in": "r²SCAN", "starting_structure": "a calculated one from the Alexandria database"}, "values": {"log_moment_slope_with_log_volume": 6.94, "hydrostatic_bulk_modulus_GPa": 210}, "ground_state": {"method": "r²SCAN", "program": "dft", "energy_above_hull_meV_per_atom": 143, "magnetic_order": "antiferromagnetic"}, "notes_on_the_results": {"notes": ["With 2% less and more volume (steps of 0.02 in ln V), and the shape and atoms relaxed, in the same magnetic order, the pressure changes by +4.42 and −3.97 GPa, which is a bulk modulus of 210 GPa. Each 1% of volume changes a by 0.35%, b by 0.35% and c by 0.29%.", "The integral of the spin density's size, which is 0.84 μB per atom, changes by −14.30% when squeezed and by +13.44% when stretched, so d ln m/d ln V is 6.94."]}, "run_times": {"this_property": ["r²SCAN relaxation in a fixed cell, 6 runs (12 atoms, 528 k-points, spin-polarised): from 20 s (1 step) to 80 s (5 steps) on 16 vCPUs (Intel Xeon), summing to 4.4 min."]}}